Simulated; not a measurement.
{"formula": "Mg2ZnSeS2", "space_group": "Cmc2_1", "property": "point defect", "of": {"defect": "F on Se's site"}, "method": {"name": "r²SCAN supercell at one k-point, searched from several starting structures in PBEsol, corrected for its size, and set against HSE06's band edges", "program": "VASP 6.6.1, with our DFT code for the band edges and the permittivity, and pydefect 0.10.1 for the correction", "known_error": "Twenty donors' levels were 0.15 eV from measured ones on average, but the seven deeper than 0.1 eV were 0.4 off and the worst 1.4; formation energies were 0.5 eV off for Schottky and Frenkel pairs, nearly all in halides, and a like calculation of neutral oxygen vacancies was 0.8 eV off."}, "notes": ["Charges from +1 to −1 were calculated, in a supercell of 48 atoms whose images lie 9.6 Å apart. There, at one mean-value k-point, away from Γ, VASP relaxed twelve defect structures with PBEsol, and then, with r²SCAN, the best at each charge that the defect held. A relaxation stops, often at its first step in the second functional, once it is predicted to gain under 4 meV more in the first or 8 meV in the second, and that gain is counted. One that runs out of steps may have up to 50 meV left. The size correction (after Kumagai and Oba) uses a static permittivity of 7.0 to 7.6 by axis.", "The remaining notes are on the crystal's structure and ground state.", "The gap in r²SCAN is typically 20 to 30% too narrow, by our tests."], "caution": "Some of these results are doubtful; see the notes after them.", "structure": {"cell": {"a": 11.991, "b": 6.971, "c": 6.532}, "sites": [["Mg", "8b", 0.1706, 0.1625, 0], ["Zn", "4a", 0, 0.3251, 0.4845], ["Se", "4a", 0, 0.3421, 0.8607], ["S", "8b", 0.163, 0.1692, 0.3759]], "relaxed_in": "r²SCAN", "starting_structure": "a calculated one from the Alexandria database"}, "values": {"host_band_gap_eV": 3.81, "stable_charges": [1, 0, -1], "transition_levels": [{"charges": "+1/0", "above_valence_band_eV": 2.71, "below_conduction_band_eV": 1.1, "kind": "electron localised at the defect"}, {"charges": "0/-1", "above_valence_band_eV": null, "below_conduction_band_eV": null}], "formation_energy_with_fermi_level_at_valence_band_top_eV": {"+1": -0.84, "0": 1.87, "-1": 4.88}, "formation_energy_with_fermi_level_in_mid_gap_eV": 1.06, "growth_for_these_energies": {"favours_the_defect": "most", "chemical_potentials_from_elements_at_0_K_eV": {"F": -5.06, "Se": -1.7}, "in_equilibrium_with": ["the phases into which the crystal would decompose, in its place", "elemental Zn", "solid MgS from the Materials Project", "solid ZnSe from the Materials Project", "solid MgF₂ from the Materials Project", "solid ZnS from the Materials Project"]}, "unpaired_electrons": {"+1": 0, "0": 1, "-1": 0}, "capture_of_a_carrier": {"charge_before": 0, "captures": "hole", "zero_phonon_line_eV": 2.71, "relaxation_energy_eV": 1.23, "mean_phonon_energy_meV": 26, "huang_rhys_factor": 48.3, "classical_barrier_to_nonradiative_capture_eV": 0.44, "emission_peak_if_radiative_eV": 1.48, "emission_width_at_300_K_eV": 0.62}}, "ground_state": {"method": "r²SCAN", "program": "our DFT code", "energy_above_hull_meV_per_atom": 36, "magnetic_order": "none"}, "notes_on_the_results": {"notes": ["Aligned by the mean electrostatic potential, HSE06's valence-band top lies 0.40 eV below r²SCAN's, and its conduction-band bottom 0.04 eV above r²SCAN's, whose gap is 3.37 eV with the supercell's settings. Unless it is said below, a deep level stays put while those edges move, so its depth changes by that edge's shift.", "At the level (+1/0) the electron is localised on a single Zn (one with 2 S and 1 Se neighbours). Its energy is taken from the orbital that it fills, in the distorted cell with that orbital empty, since r²SCAN would spread it out, and moves with the conduction-band bottom from r²SCAN to HSE06. The level (0/−1) isn't settled, since if the localised electron comes out too deep, it comes out too near the conduction band. The crossing (+1/−1) doesn't depend on that, and lies 2.86 eV above the valence-band top.", "At a charge of +1, it has 2 Mg at 1.93 Å, where Se had 2 Zn at 2.46 Å and 2 Mg at 2.57 Å (of which 2 Zn are now 3.56 to 3.66 Å away), and lies 0.9 Å off the site. At a charge of −1, it has 2 Mg at 1.89 Å, where Se had 2 Zn at 2.46 Å and 2 Mg at 2.57 Å (of which 2 Zn are now 3.08 Å away), and lies 1.4 Å off the site, and one Zn atom has moved 0.9 Å towards the defect's site. At a charge of 0 the defect has the localised electron. 49% of its orbital is on one Zn, with 12% on one Se and 19% in all on two S nearby. The Zn's 2 bonds to S, of 2.26 Å, lengthen by between 0.15 and 0.20 Å, and its bond to Se, of 2.38 Å, lengthens by 0.19 Å. The Zn moves 0.80 Å relative to those neighbours.", "These energies put the crystal 36 meV per atom above its competing phases of other formulas, so it is taken as level with them, which narrows the chemical potentials' range or fixes them.", "At a charge of 0 the defect can capture a hole from the valence-band top, which frees 2.71 eV. The atoms then move, by 6.7 amu^½ Å in mass-weighted distance, and give 1.23 eV to phonons, so the emission peaks at 1.48 eV. Of that relaxation, 0.17 eV is the correction for the cell's size, mostly for the ions' polarisation beyond it. The motion and its forces are only those within the cell. By the forces that set off that motion, the phonons' mean energy is 26 meV, and so the Huang–Rhys factor is 48. That makes the band 0.42 eV wide at half its height in the cold, and 0.62 eV at 300 K. The two states' parabolas cross 0.44 eV up, which is the classical barrier to capture without light. Any error in HSE06's gap passes into these energies. Stiff modes rule the phonons' mean energy, so the Huang–Rhys factor is a lower bound. The hole is taken from its band's edge, though by this method it first traps itself in this crystal, by 0.20 eV, which would lower the zero-phonon line by as much. In our tests in GaN, this method's emission peaks were 0.15 to 0.9 eV too low.", "These numbers aren't settled, and are only for information. Counted from the valence-band top, the runs put the level (0/−1) at 3.01 eV.", "F₂ is taken as no richer than at 1000 K and 1 bar, and all else is at 0 K. With the Fermi level less than 0.84 eV above the valence-band top its energy is below zero, so it would form until it had pushed the Fermi level back.", "The charge 0 is stable by only 0.15 eV, which is within this method's error, so it may not be stable at all. Only the nearest neighbours are listed, so longer bonds may be left out. HSE06 often makes so wide a gap too narrow, by a few tenths of an eV or, in the widest, by over 2 eV, so levels may lie further from one edge or both than is given, and one just inside the true gap may be missed. The edges' error also passes into the formation energies of charged states, and of those with a shallow or localised carrier."]}, "run_times": {"this_property": ["Our DFT code, r²SCAN single point (12 atoms, 36 k-points): 14 s on 4 vCPUs (Intel Xeon Platinum 8259CL).", "Our DFT code, HSE06 single point (12 atoms, 3×3×3 k-mesh): 29 s on 16 vCPUs (AMD EPYC).", "Our DFT code, r²SCAN single point with band energies (12 atoms, 105 k-points, bands at 4 k-points): 11 s on 4 vCPUs (Intel Xeon 6975P-C).", "Our DFT code, r²SCAN DFPT Γ-point phonons, permittivity and Born charges with their ground state (12 atoms, 36 k-points, further k-points of its own for the field's response): 39 s on 16 vCPUs (AMD EPYC).", "pydefect, finite-size charge corrections, 14 runs: 2 to 3 s each on 4 vCPUs, summing to 31 s.", "Its runs, timed or not, include those on the perfect crystal, and any on an element, but not those behind its hull of competing phases."]}}